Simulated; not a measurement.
{"formula": "ZrO2", "space_group": "Pbca", "property": "lattice thermal conductivity", "of": {"temperature_K": 600}, "method": {"name": "the phonons' Boltzmann equation with three-phonon, four-phonon and isotope scattering, and wave-like tunnelling between branches, on forces from r²SCAN", "program": "The DFT code, phono3py 4.13 and FourPhonon 1.3, with our own scripts for the force constants", "known_error": "In our test of r²SCAN near 300 K on 44 crystals that are bonded in three dimensions, it lay typically 13% above single crystals' measured values and 50% above polycrystals', and one in ten was off by a factor of 2."}, "notes": ["The conductivity is a mean over directions, for the perfect lattice as it is at 0 K, whether or not that survives to this temperature.", "The force constants were fitted to the forces in 58 randomly displaced supercells, with Born charges found by perturbation theory with r²SCAN.", "The strongest bonds set the cubic forces' share, which says little of a loosely held atom.", "The carriers' medians are weighted by the heat that each mode carries, and that of the free path needn't be the product of the other two. These medians follow whichever modes still carry the heat, so more scattering can raise them.", "Branches are counted from the lowest at each wavevector.", "The phonons' mesh has 315 wavevectors, and a listed mode's share of the heat is that of all its equivalent wavevectors together. The modes nearest Γ also stand for the longer waves that the mesh misses, so their shares, and those of the lowest frequencies, depend on the mesh.", "Tunnelling between branches is in the conductivity, and is left out of the shares of the heat and of the medians. Tunnelling isn't calculated again for any figure in grains, with one isotope or without four-phonon scattering.", "The grains' walls are taken to scatter every phonon.", "Wavevectors q are in the reciprocal axes of the conventional cell.", "The remaining notes are on the crystal's structure and ground state.", "The gap in r²SCAN is typically 20 to 30% too narrow, by our tests."], "structure": {"cell": {"a": 5.099, "b": 10.092, "c": 5.27}, "sites": [["Zr", "8c", 0.247, 0.1156, 0.0342], ["O", "8c", 0.0021, 0.0222, 0.7388], ["O", "8c", 0.1277, 0.7104, 0.3742]], "relaxed_in": "r²SCAN", "starting_structure": "a calculated one from the Materials Project"}, "values": {"conductivity_W_per_m_K": 5.5, "conductivity_by_axis_W_per_m_K": {"a": 6.0, "b": 4.8, "c": 5.8}, "isotopically_pure_conductivity_W_per_m_K": 5.6, "conductivity_in_100_nm_grains_W_per_m_K": 4.4, "lattice_thermal_diffusivity_mm2_per_s": 1.6, "isochoric_heat_capacity_MJ_per_m3_K": 3.39, "heat_carriers": {"median_free_path_nm": 17, "median_speed_km_per_s": 3.8, "median_lifetime_ps": 4.2, "percent_of_heat_capacity_that_carries_half_the_heat": 0.8}, "frequency_below_which_heat_is_carried_cm-1": {"50%": 89, "90%": 275}, "percent_of_heat_by_frequency_cm-1": {"0 to 50": 17, "50 to 100": 40, "100 to 150": 19, "150 to 200": 8, "200 to 250": 5, "250 to 300": 2, "300 to 350": 1, "350 to 400": 2, "400 to 450": 1, "over 450": 4}, "percent_of_heat_by_branch": {"1": 23, "2": 23, "3": 19, "4": 5, "5": 5, "6": 1, "7 to 72": 24}, "modes_that_carry_the_most_heat": [{"branch": 3, "at": "q = (0, 1/5, 0)", "equivalent_wavevectors": 2, "frequency_cm-1": 51, "speed_km_per_s": 7.5, "lifetime_ps": 18, "percent_of_heat": 3.2}, {"branch": 3, "at": "q = (1/9, 0, 0)", "equivalent_wavevectors": 2, "frequency_cm-1": 56, "speed_km_per_s": 7.5, "lifetime_ps": 15, "percent_of_heat": 3.2}, {"branch": 1, "at": "q = (1/9, 1/5, 0)", "equivalent_wavevectors": 4, "frequency_cm-1": 43, "speed_km_per_s": 4.2, "lifetime_ps": 28, "percent_of_heat": 3.0}, {"branch": 3, "at": "q = (0, 0, 1/7)", "equivalent_wavevectors": 2, "frequency_cm-1": 76, "speed_km_per_s": 8.1, "lifetime_ps": 8.5, "percent_of_heat": 2.7}, {"branch": 2, "at": "q = (1/9, 1/5, 1/7)", "equivalent_wavevectors": 8, "frequency_cm-1": 59, "speed_km_per_s": 4.2, "lifetime_ps": 11, "percent_of_heat": 2.4}, {"branch": 2, "at": "q = (1/9, 0, 1/7)", "equivalent_wavevectors": 4, "frequency_cm-1": 53, "speed_km_per_s": 4.3, "lifetime_ps": 18, "percent_of_heat": 2.4}, {"branch": 1, "at": "q = (1/9, 1/5, 1/7)", "equivalent_wavevectors": 8, "frequency_cm-1": 54, "speed_km_per_s": 3.8, "lifetime_ps": 12, "percent_of_heat": 2.1}, {"branch": 2, "at": "q = (0, 1/5, 1/7)", "equivalent_wavevectors": 4, "frequency_cm-1": 47, "speed_km_per_s": 3.9, "lifetime_ps": 19, "percent_of_heat": 2.1}], "heat_capacity_weighted_anharmonic_linewidth_percent_of_frequency": 3.8, "cubic_forces_at_classical_thermal_displacements_percent_of_harmonic": 18, "four_phonon_percent_of_heat_carrying_phonons_scattering": 5, "tunnelling_percent_of_conductivity": 17}, "ground_state": {"method": "r²SCAN", "program": "dft", "energy_above_hull_meV_per_atom": 13, "magnetic_order": "none"}, "notes_on_the_results": {"notes": ["The conductivity would be 4% higher without four-phonon scattering, and unchanged in the relaxation-time approximation.", "Our own correction for the longest sound waves, which phono3py's mesh samples poorly, gives 12% of the conductivity.", "A separate calculation of its harmonic spectrum, by frozen waves, found no imaginary mode at its own wavevectors.", "The remaining notes are on the crystal's structure and ground state.", "The crystal lies 13 meV per atom above another structure of this formula, a measured one (COD 2300296) in space group P2_1/c."]}, "run_times": {"this_property": ["Drawing of randomly displaced supercells: 2 s on 4 vCPUs (AMD EPYC).", "r²SCAN single point, 62 runs: from 8 s (96 atoms, 4 k-points) to 29 s (120 atoms, 2×2×2 k-mesh) on 16 vCPUs, summing to 17 min.", "r²SCAN DFPT permittivity and Born charges with their ground state (24 atoms, 48 k-points, further k-points of its own for the field's response): 17 s on 16 vCPUs (AMD EPYC).", "phono3py and FourPhonon, phonon Boltzmann transport with three-phonon scattering and randomly sampled four-phonon processes, after a fit of force constants to given forces (24 atoms, 315 three-phonon q-points): 4.4 min on 16 vCPUs (AMD EPYC).", "Together these used 5.8 vCPU-hours."]}}